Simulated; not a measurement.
{"formula": "NbMn2", "space_group": "P6_3/mmc", "property": "relaxed structure and ground state", "method": {"name": "AM05", "program": "VASP 6.6.1", "in_general": "The crystal is relaxed with density functional theory in VASP, a plane-wave PAW code, using AM05, a GGA functional, with spin. DFT starts from a learned potential's guess (PET-MAD or PET-OMat) where that lies near the starting structure, and from the starting structure too where the guess goes far. A few collinear magnetic orders are tried wherever a moment survives, and the relaxation keeps the starting symmetry unless such an order lowers it. All this is at 0 K, for perfectly ordered crystals, without zero-point energy, spin–orbit coupling, a Hubbard U or long-range dispersion forces. VASP gives the energies, forces and stresses, and our own optimiser moves the atoms and the cell, with the stress corrected for the finite cutoff."}, "structure": {"cell": {"a": 4.749, "c": 7.787}, "sites": [["Nb", "4f", "1/3", "2/3", 0.0621], ["Mn", "2a", 0, 0, 0], ["Mn", "6h", 0.8288, 0.6576, 0.25]], "relaxed_in": "AM05", "starting_structure": "a calculated one from the Materials Project", "before_relaxation": {"space_group": "P6_3/mmc", "cell": {"a": 5.088, "c": 7.937}, "sites": [["Nb", "4f", "1/3", "2/3", 0.0601], ["Mn", "2a", 0, 0, 0], ["Mn", "6h", 0.8302, 0.6604, 0.25]]}}, "values": {"volume_Å3_per_atom": 12.67, "density_g_per_cm3": 8.86, "formation_energy_eV_per_atom": -0.207, "band_gap_eV": 0.0, "magnetic_order": "none"}, "notes_on_the_results": {"notes": ["Relaxed NbMn₂: space group P6_3/mmc, 12 atoms in the primitive cell, 12.67 Å³ per atom, 8.86 g/cm³", "Neighbours: Nb has 12 Mn (3 at 2.77, 3 at 2.78 and 6 at 2.79 Å) and 4 Nb (3 at 2.91 and 1 at 2.93 Å). Mn1 has 6 Mn at 2.40 Å and 6 Nb at 2.78 Å [icosahedron]. Mn2 has 6 Mn (2 at 2.31, 2 at 2.40 and 2 at 2.44 Å) and 6 Nb (2 at 2.77 and 4 at 2.79 Å) [icosahedron].", "Formation energy: −0.207 eV per atom, from bcc Nb (space group Im-3m) and fcc Mn (space group Fm-3m, not its usual form).", "Magnetism: no moments.", "No state is clearly lower than this one, of those found from 31 collinear starts. On the structure relaxed from parallel spins, rougher runs with fewer k-points give the states these energies in meV per magnetic atom, by the share of pairs that are opposed: no moments, 0; none of Mn2–Mn2 at 2.31 Å and half of Mn1–Mn2 at 4.09 Å (0.3 μB on only 3/4 of the Mn), +0.1. The atoms that count as magnetic here are 3/4 of the Mn.", "Band gap (AM05): none, so it is a metal. The density of states at the Fermi level, averaged over about 0.1 eV, is 1.62 per eV per atom."]}, "run_times": {"this_calculation": ["VASP, AM05 single point, 31 runs (12 atoms): from 75 s (196 k-points, light settings) to 12 min (196 k-points, spin-polarised, light settings) on 16 vCPUs, summing to 3.1 h.", "VASP, AM05 single point, 6 runs (24 atoms, spin-polarised): from 16 min (96 k-points, light settings) to 2.4 h (250 k-points) on 32 vCPUs, summing to 5.0 h.", "The learned potential PET-OMat, finite-difference Hessian to precondition DFT's relaxation, 5 runs: from 10 s (12 atoms) to 15 s (24 atoms) on 4 vCPUs, summing to 63 s.", "VASP, AM05 relaxation, 3 runs (12 atoms): from 6.3 min (196 k-points, 4 steps) to 40 min (144 k-points, spin-polarised, 10 steps) on 16 vCPUs, summing to 70 min.", "VASP, AM05 relaxation, 2 runs (24 atoms, 60 k-points, spin-polarised): 2.1 h (12 steps) and 2.6 h (11 steps) on 32 vCPUs (Intel Xeon).", "VASP, AM05 single point with band energies (12 atoms, 405 k-points, bands at 88 k-points): 6.0 min on 16 vCPUs (AMD EPYC).", "Together these used 379 vCPU-hours."]}}